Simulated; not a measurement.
{"formula": "InAlAs2", "space_group": "R3m", "property": "point defect", "of": {"defect": "As vacancy", "site": ["As", "3a", 0, 0, 0.6186]}, "method": {"name": "HSE06 supercell at one k-point, with the atoms held where r²SCAN+rVV10 left them after a search in PBEsol, and corrected for its size", "program": "VASP 6.6.1, with our DFT code for the band gap and the permittivities, and pydefect 0.10.1 for the correction", "known_error": "Seven anion vacancies' levels were 0.5 eV from measured ones on average."}, "caution": "Some of these results are doubtful; see the notes after them.", "structure": {"cell": {"a": 4.149, "c": 20.368}, "sites": [["In", "3a", 0, 0, 0], ["Al", "3a", 0, 0, 0.4989], ["As", "3a", 0, 0, 0.1293], ["As", "3a", 0, 0, 0.6186]], "relaxed_in": "r²SCAN+rVV10", "starting_structure": "a guess, made by putting other elements into another crystal's structure, and relaxing or resizing it with learned potentials"}, "values": {"host_band_gap_eV": 1.38, "stable_charges": [1, 0, -1], "transition_levels": [{"charges": "+1/0", "above_valence_band_eV": 0.65, "below_conduction_band_eV": 0.73}, {"charges": "0/-1", "above_valence_band_eV": 0.84, "below_conduction_band_eV": 0.55}]}, "ground_state": {"method": "r²SCAN+rVV10", "program": "our DFT code", "energy_above_hull_meV_per_atom": 25, "magnetic_order": "none"}, "notes_on_the_results": {"notes": ["Charges from +3 to −3 were calculated, in a supercell of 48 atoms whose images lie 11.0 Å apart. There, at one mean-value k-point, away from Γ, VASP relaxed 20 defect structures with PBEsol, and then, with r²SCAN+rVV10, the best at each charge that the defect held. A relaxation stops, often at its first step in the second functional, once it is predicted to gain under 4 meV more in the first or 8 meV in the second, and that gain is counted. One that runs out of steps may have up to 50 meV left. The size correction (after Kumagai and Oba) uses a static permittivity of 12.2. Of two sites it is on the one that is lowest at a charge of +3, by 1.01 eV in PBEsol. Its other charges were started only there, and on another site its levels may differ.", "VASP then ran HSE06 on five of the defect's structures and on the perfect cell, with the atoms held. Those are the states that were stable in r²SCAN or might become so, and the hybrid hasn't tested any other charge. The valence-band top is the perfect cell's highest level, moved by r²SCAN's step from its k-point to the true top, and the gap of 1.4 eV is HSE06's by our DFT code.", "As the Fermi level rises through the gap, the defect's charge goes from +1 to 0, then −1. (+1/0) lies 0.65 eV above the valence-band top and 0.73 eV below the conduction-band bottom. (0/−1) lies 0.84 eV above the valence-band top and 0.55 eV below the conduction-band bottom.", "Counting from the valence-band top, the study from r²SCAN+rVV10's energies, in the same gap, has (+1/0) at 0.54 eV; (0/−1) at 0.77 eV.", "At a charge of +1, its nearest Al (at first 2.44 Å away) moves about 0.4 Å outwards, and its 3 nearest In (at first 2.59 Å away) move about 0.4 Å inwards. At a charge of 0, with one unpaired electron and 49% of the atoms' spin on two In, its nearest Al (at first 2.44 Å away) moves about 0.35 Å outwards, and its 3 nearest In (at first 2.59 Å away) move by 0.4 to 0.7 Å inwards. At a charge of −1, its nearest Al (at first 2.44 Å away) moves about 0.15 Å inwards, and its 3 nearest In (at first 2.59 Å away) move by 0.3 to 0.7 Å inwards.", "The charge 0 is stable by only 0.09 eV, which is within this method's error, so it may not be stable at all.", "The remaining notes are on the crystal's structure and ground state.", "The crystal lies 25 meV per atom above another structure of this formula, one from Alexandria in space group I-42d.", "At its size, the gap in r²SCAN+rVV10 is typically 20 to 40% too narrow, by our tests, and can be under half the real one."]}, "run_times": {"this_property": ["Our DFT code, r²SCAN single point, 2 runs (4 atoms): 5 s (108 k-points) and 5 s (392 k-points) on 4 vCPUs (AMD EPYC).", "Our DFT code, r²SCAN single point with band energies, 3 runs (4 atoms): from 5 s (108 k-points, bands at 68 k-points) to 6 s (196 k-points, bands at 4 k-points) on 4 vCPUs (AMD EPYC), summing to 17 s.", "Our DFT code, HSE06 single point with band energies (4 atoms, 196 k-points, bands at 1 k-point): 26 s on 16 vCPUs (AMD EPYC).", "Our DFT code, r²SCAN DFPT Γ-point phonons, permittivity and Born charges with their ground state (4 atoms, 256 k-points, 1,372-point k-mesh for the density and further k-points of its own for the field's response): 38 s on 16 vCPUs (AMD EPYC).", "pydefect, finite-size charge corrections, 26 runs: 1 to 3 s each on 4 vCPUs, summing to 54 s.", "Its runs, timed or not, include those on the perfect crystal, and the semilocal search for the defect's structures."]}}